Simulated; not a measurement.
{"formula": "CsGdS2", "space_group": "R-3m", "property": "effective masses", "method": {"name": "r²SCAN+rVV10 without spin–orbit coupling or phonons, as the bare bands' conductivity masses, averaged over each edge's carriers at 300 K", "program": "The DFT code and BoltzTraP2 26.3.1", "known_error": "We have no test on magnets, whose masses depend strongly on the functional."}, "notes": ["A carrier's mass is the harmonic mean over directions.", "The distance to the next band is the least at one k-point, among the states within 0.1 eV of the edge.", "The masses are averaged over magnetic domains.", "Spin–orbit coupling on its heavy atoms can change the masses markedly.", "The moments are held in their order, which a real crystal may have lost at 300 K. Another order, even of nearly the same energy, can halve or double a heavy mass.", "The remaining notes are on the crystal's structure and ground state.", "The gap in r²SCAN+rVV10 is typically 20 to 30% too narrow, by our tests.", "r²SCAN+rVV10 can choose the wrong magnetic order, or give one to a crystal that really has none."], "structure": {"cell": {"a": 4.106, "c": 24.085}, "sites": [["Cs", "3a", 0, 0, 0], ["Gd", "3b", 0, 0, 0.5], ["S", "6c", 0, 0, 0.2281]], "relaxed_in": "r²SCAN+rVV10", "starting_structure": "a measured one from the Crystallography Open Database"}, "values": {"electron_mass_mₑ": 0.53, "electron_masses_by_direction_mₑ": {"in the ab plane": 0.5, "along c": 0.61}, "electron_density_of_states_mass_mₑ": 1.0, "effective_density_of_conduction_states_at_300_K_per_cm3": 2.6e+19, "distance_to_the_next_conduction_band_of_its_spin_eV": 0.32, "hole_mass_mₑ": 1.1, "hole_masses_by_direction_mₑ": {"in the ab plane": 0.79, "along c": 4.9}, "hole_density_of_states_mass_mₑ": 2.0, "effective_density_of_valence_states_at_300_K_per_cm3": 7e+19, "distance_to_the_next_valence_band_of_its_spin_eV": 0.0}, "ground_state": {"method": "r²SCAN+rVV10", "program": "dft", "energy_above_hull_meV_per_atom": 0, "magnetic_order": "antiferromagnetic"}, "notes_on_the_results": {"notes": ["The magnetic cell is twice as large as the crystal's primitive cell. That folds the bands, so the next band can be the same one, brought from another wavevector."]}, "run_times": {"this_property": ["r²SCAN+rVV10 single point with band energies, 6 runs (8 atoms, 196 k-points, spin-polarised): from 7 s (bands at 26 k-points) to 24 s (bands at 289 k-points) on 16 vCPUs (AMD EPYC), summing to 1.7 min.", "BoltzTraP2, band interpolation and Boltzmann transport (8 atoms, 10 bands, 610 irreducible k-points): 30 s on 4 vCPUs (AMD EPYC).", "Together these used 29 vCPU-minutes."]}}